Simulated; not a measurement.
{"formula": "CaY3Co", "space_group": "Pm-3m", "property": "magnetic moments under pressure", "method": {"name": "r²SCAN, from cells of slightly less and more volume with the shape and atoms relaxed, at 0 K", "program": "dft", "known_error": "In our tests of r²SCAN on three strongly magnetic metals, the net moment's fall with pressure was within 12% of the measured one in two of them, but three times too small in YFe₂, and in 29 crystals whose d ln m/d ln V was 1 or more, another meta-GGA found no magnetic order in half, and typically differed by a factor of two in the rest."}, "notes": ["The remaining notes are on the crystal's structure and ground state.", "r²SCAN puts the magnetic metals Cr, Fe and Co too low in energy beside many of their compounds, so one that has been made can seem unstable, most of all where that element is among its competing phases.", "r²SCAN can give a metal moments that are too large, or that the real one lacks, and can choose the wrong order."], "values": {"log_moment_slope_with_log_volume": 6.81, "hydrostatic_bulk_modulus_GPa": 40.9}, "structure": {"cell": {"a": 5.358}, "sites": [["Ca", "1a", 0, 0, 0], ["Y", "3c", 0, 0.5, 0.5], ["Co", "1b", 0.5, 0.5, 0.5]], "relaxed_in": "r²SCAN", "starting_structure": "a calculated one from the Alexandria database"}, "ground_state": {"method": "r²SCAN", "program": "dft", "energy_above_hull_meV_per_atom": 77, "magnetic_order": "antiferromagnetic"}, "notes_on_the_results": {"notes": ["With 2% less and more volume (steps of 0.02 in ln V), and the shape and atoms relaxed, in the same magnetic order, the pressure changes by +0.85 and −0.78 GPa, which is a bulk modulus of 40.9 GPa.", "The integral of the spin density's size, which is 0.36 μB per atom, changes by −13.87% when squeezed and by +13.37% when stretched, so d ln m/d ln V is 6.81."]}, "run_times": {"this_property": ["r²SCAN relaxation in a fixed cell, 7 runs (10 atoms, 294 k-points, spin-polarised, 1 step): 19 to 49 s each on 16 vCPUs, summing to 3.1 min."]}}